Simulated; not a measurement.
{"formula": "AgPO3", "space_group": "P2_1/c", "property": "point defect", "of": {"defect": "Sr on Ag's site"}, "method": {"name": "r²SCAN supercell at one k-point, searched from several starting structures in PBEsol, corrected for its size, and set against HSE06's band edges", "program": "VASP 6.6.1, with our DFT code for the band edges and the permittivity, and pydefect 0.10.1 for the correction"}, "notes": ["Charges from +1 to −1 were calculated, in a supercell of 80 atoms whose images lie 10.4 Å apart. There, at one mean-value k-point, away from Γ, VASP relaxed eleven defect structures with PBEsol, and then, with r²SCAN, the best at each charge that the defect held. A relaxation stops, often at its first step in the second functional, once it is predicted to gain under 4 meV more in the first or 8 meV in the second, and that gain is counted. One that runs out of steps may have up to 50 meV left. The size correction (after Kumagai and Oba) uses a static permittivity of 7.1 to 10.5 by axis.", "This Sr has its usual valence at a charge of +1, so at −1 the last electrons may be trapped on the host's atoms beside it. Only the nearest neighbours are listed, so longer bonds may be left out. HSE06 often makes so wide a gap too narrow, by a few tenths of an eV or, in the widest, by over 2 eV, so levels may lie further from one edge or both than is given, and one just inside the true gap may be missed. The edges' error also passes into the formation energies of charged states, and of those with a shallow or localised carrier.", "The remaining notes are on the crystal's structure and ground state.", "A crystal with this formula and space group has been made, but this one began from another, predicted structure, and needn't have the same arrangement of atoms.", "r²SCAN puts Cu's and Ag's filled d levels too high, so such a compound's gap is typically 0.8 to 1.5 eV too narrow, and can close."], "caution": "The crystal's structure or ground state is in some doubt; see the notes after the results.", "structure": {"cell": {"a": 5.825, "b": 4.278, "c": 11.272, "beta": 109.72}, "sites": [["Ag", "4e", 0.1685, 0.139, 0.4222], ["P", "4e", 0.3563, 0.6277, 0.6709], ["O", "4e", 0.1174, 0.4928, 0.6679], ["O", "4e", 0.4335, 0.6309, 0.2868], ["O", "4e", 0.3842, 0.7256, 0.0565]], "relaxed_in": "r²SCAN", "starting_structure": "a calculated one from the Alexandria database"}, "values": {"host_band_gap_eV": 3.82, "stable_charges": [1, -1], "transition_levels": [{"charges": "+1/-1", "above_valence_band_eV": 2.95, "below_conduction_band_eV": 0.88}], "formation_energy_with_fermi_level_at_valence_band_top_eV": {"+1": -0.14, "-1": 5.76}, "formation_energy_with_fermi_level_in_mid_gap_eV": 1.78, "growth_for_these_energies": {"favours_the_defect": "most", "chemical_potentials_from_elements_at_0_K_eV": {"Sr": -7.91, "Ag": 0.0}, "in_equilibrium_with": ["elemental Ag", "solid SrAg₂P₄O₁₂ (structure by analogy)"]}}, "ground_state": {"method": "r²SCAN", "program": "our DFT code", "energy_above_hull_meV_per_atom": 14, "magnetic_order": "none"}, "notes_on_the_results": {"notes": ["Aligned by the mean electrostatic potential, HSE06's valence-band top lies 0.89 eV below r²SCAN's, and its conduction-band bottom 0.42 eV above r²SCAN's, whose gap is 2.51 eV with the supercell's settings. Unless it is said below, a deep level stays put while those edges move, so its depth changes by that edge's shift.", "The level (+1/−1) takes more than one electron at once (negative U), and there the charge 0 lies 0.78 eV higher by a hydrogen-like estimate.", "At a charge of +1, it has 5 O at 2.37 to 2.74 Å, where Ag had 3 O at 2.24 to 2.56 Å, and lies 0.5 Å off the site. At a charge of −1, it has 5 O at 2.40 to 2.60 Å, where Ag had 3 O at 2.24 to 2.56 Å, and lies 0.4 Å off the site, and one P atom has moved 1.0 Å off its site.", "At a charge of −1 the extra electrons spread widely from each of the search's usual starting structures that settled in PBEsol, whose conduction band lies too low. So four distorted starting structures were relaxed again at a k-point where that band lies 0.62 eV higher. The lowest structure that kept those electrons localised was relaxed in r²SCAN at the usual k-point, and kept them there too.", "O₂ is taken as no richer than at 1000 K and 1 bar, and all else is at 0 K. With the Fermi level less than 0.14 eV above the valence-band top its energy is below zero, so it would form until it had pushed the Fermi level back.", "The remaining notes are on the crystal's structure and ground state.", "The crystal's relaxation moved far from the starting structure.", "The crystal lies 14 meV per atom above another structure of this formula, a measured one (COD 2229539) in space group P2_1/c too but with its atoms arranged differently."], "on_the_method": {"known_error": "Twenty donors' levels were 0.15 eV from measured ones on average, but the seven deeper than 0.1 eV were 0.4 off and the worst 1.4; formation energies were 0.5 eV off for Schottky and Frenkel pairs, nearly all in halides, and a like calculation of neutral oxygen vacancies was 0.8 eV off."}}, "run_times": {"this_property": ["Our DFT code, r²SCAN single point (20 atoms, 36 k-points): 13 s on 4 vCPUs (Intel Xeon).", "Our DFT code, r²SCAN single point (20 atoms, 150 k-points): 10 s on 16 vCPUs (Intel Xeon).", "Our DFT code, HSE06 single point (20 atoms, 40 k-points): 70 s on 16 vCPUs (Intel Xeon).", "Our DFT code, r²SCAN single point with band energies (20 atoms, 80 k-points, bands at 4 k-points): 25 s on 4 vCPUs (Intel Xeon).", "Our DFT code, r²SCAN DFPT Γ-point phonons, permittivity and Born charges with their ground state (20 atoms, 60 k-points, further k-points of its own for the field's response): 87 s on 16 vCPUs (Intel Xeon).", "pydefect, finite-size charge corrections, 11 runs: 1 to 2 s each on 4 vCPUs (AMD EPYC), summing to 15 s.", "Its runs, timed or not, include those on the perfect crystal, and any on an element, but not those behind its hull of competing phases."]}}